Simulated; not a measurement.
{"formula": "Ba6Nd2Ti4O17", "space_group": "P6_3/mmc", "property": "large polarons", "method": {"name": "r²SCAN, by Fröhlich's model and Feynman's solution of it, from the band masses, the Born charges and the vibrations at Γ", "program": "our DFT code", "known_error": "In our tests on six simple semiconductors and halides, the electrons' coupling lay within 20% of the value that follows from measurements in five (listed by Devreese, arXiv:cond-mat/0004497) and was half of it in CuCl (whose measured phonon we took from memory), and holes, edges of d or f bands and compounds of Pb, Bi or Po weren't tested; none of those tests used our PAW files with 4f in the core."}, "notes": ["The remaining notes are on the crystal's structure and ground state.", "Nd is calculated as trivalent, with its 4f electrons held in the core, so their moment and levels are left out. Its PAW file is pslibrary's, regenerated with an added f projector that was set by agreement with VASP.", "The gap in r²SCAN is usually too narrow, but the 4f levels that are left out, above all Pr's and Tb's, can really lie inside a wide gap, and make the real one narrower still."], "values": {"electron_frohlich_coupling": null, "electron_polaron_binding_meV": null, "electron_polaron_mass_m_e": null, "hole_frohlich_coupling": null, "hole_polaron_binding_meV": null, "hole_polaron_mass_m_e": null, "mean_longitudinal_polar_phonon_meV": null}, "structure": {"cell": {"a": 6.003, "c": 30.245}, "sites": [["Ba", "2a", 0, 0, 0], ["Ba", "2b", 0, 0, 0.25], ["Ba", "4f", "1/3", "2/3", 0.0888], ["Ba", "4f", "1/3", "2/3", 0.6869], ["Nd", "4e", 0, 0, 0.1262], ["Ti", "4f", "1/3", "2/3", 0.2044], ["Ti", "4f", "1/3", "2/3", 0.5518], ["O", "4f", "1/3", "2/3", 0.0067], ["O", "6h", 0.4817, 0.9634, 0.25], ["O", "12k", 0.1701, 0.3402, 0.5742], ["O", "12k", 0.1783, 0.3566, 0.1712]], "relaxed_in": "r²SCAN", "starting_structure": "a measured one from the Crystallography Open Database"}, "ground_state": {"method": "r²SCAN", "program": "our DFT code", "energy_above_hull_meV_per_atom": 19, "magnetic_order_without_4f_moments": "none"}, "notes_on_the_results": {"notes": ["A vibration at Γ is imaginary, at 80i cm⁻¹, so the crystal would distort. That vibration's kinetic energy is 100% O. The model can't be solved with that vibration. ε∞, which doesn't depend on the vibrations, is 4.16."]}, "run_times": {"this_property": ["Our DFT code, r²SCAN DFPT Γ-point phonons, permittivity and Born charges with their ground state (58 atoms, 16 k-points, 36-point k-mesh for the field's response in a reduced basis): 43 min on 32 vCPUs (Intel Xeon).", "Our DFT code, r²SCAN single point with band energies (58 atoms, 16 k-points, bands at 42 k-points): 49 s on 16 vCPUs (Intel Xeon).", "Together these used 23 vCPU-hours."]}}